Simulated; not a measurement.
{"formula": "Tl2ErYS4", "space_group": "P2/m", "property": "relaxed structure and formation energy", "method": {"name": "r²SCAN+rVV10", "program": "our DFT code"}, "notes": ["A learned potential took the relaxation's first steps, and DFT finished it. No distortion of lower symmetry was looked for, except any that an order of spins or orbitals brings, so the crystal may be unstable against one.", "The values with spin–orbit coupling rest on a further run, with no atom moved. All the others leave it out. In our tests on six compounds, our DFT code and VASP differed by 0.01 eV per atom on average in the coupling's effect on the formation energy.", "The hull is built from a list of measured and predicted phases of these elements, in the same method. Most of those were relaxed by a learned potential and then loosely by DFT, which in a few left the potential's cell as it was.", "A label such as Tl1 counts that element's sites, in the structure's order.", "Our list of phases has no other structure of this formula, so none was compared.", "Er is calculated as trivalent, with its 4f electrons held in the core, so their moment and levels are left out. Its PAW file is pslibrary's, regenerated with an added f projector that was set by agreement with VASP.", "Holding 4f in the core leaves false steps in formation energy from one lanthanide to the next. The energy above the hull mostly cancels these steps. A frozen 4f shell overstates the lanthanides' contraction. In our r²SCAN tests against measured cells, insulators' volumes were typically 2% too large with Pr or Nd and 1 to 2% too small with Dy to Tm, against 0.5% too large with Y, La or Lu.", "The gap in r²SCAN+rVV10 is typically 20 to 30% too narrow, by our tests.", "With spin–orbit coupling a gap in r²SCAN+rVV10 is usually too narrow, so it needn't be nearer the real one than the gap without.", "Its values with spin–orbit coupling are our DFT code's without it, plus the changes that VASP finds in r²SCAN, since our DFT code can't add it with our PAW files that hold 4f electrons in the core."], "structure": {"cell": {"a": 6.876, "b": 3.969, "c": 7.804, "beta": 107.08}, "sites": [["Tl", "1a", 0, 0, 0], ["Tl", "1e", 0.5, 0.5, 0], ["Er", "1f", 0, 0.5, 0.5], ["Y", "1g", 0.5, 0, 0.5], ["S", "2m", 0.2303, 0, 0.6985], ["S", "2n", 0.2642, 0.5, 0.3004]], "relaxed_in": "r²SCAN+rVV10", "before_relaxation": {"source": "a calculated one from the Alexandria database", "space_group": "P2/m", "cell": {"a": 6.956, "b": 4.015, "c": 7.872, "beta": 107.12}, "sites": [["Tl", "1a", 0, 0, 0], ["Tl", "1e", 0.5, 0.5, 0], ["Er", "1f", 0, 0.5, 0.5], ["Y", "1g", 0.5, 0, 0.5], ["S", "2m", 0.2298, 0, 0.6966], ["S", "2n", 0.2651, 0.5, 0.3024]]}}, "values": {"formation_energy_eV_per_atom": -1.738, "energy_above_hull_meV_per_atom": 0, "band_gap_eV": 1.62, "gap_is_direct": false, "least_direct_gap_eV": 1.95, "density_g_per_cm3": 6.47, "volume_Å3_per_atom": 25.45, "magnetic_order_without_4f_moments": "none", "formation_energy_with_spin_orbit_eV_per_atom": -1.704, "band_gap_with_spin_orbit_eV": 1.5, "least_direct_gap_with_spin_orbit_eV": 1.91, "dimensions_of_bonding": 3, "is_polar": false, "nearest_neighbours_Å": {"Er–S": 2.72, "Y–S": 2.74, "Tl–S": 3.2}, "neighbours": {"Tl1": "6 S at 3.20 Å [TlS₆ octahedron, angles 76 to 104°]", "Tl2": "6 S at 3.22 Å [TlS₆ octahedron, angles 76 to 104°]", "Er": "6 S at 2.72 Å [ErS₆ octahedron, angles 86 to 94°]", "Y": "6 S at 2.74 Å [YS₆ octahedron, angles 86 to 94°]", "S1": "2 Er at 2.72 Å, 1 Y at 2.74 Å and 3 Tl (1 at 3.20 and 2 at 3.22 Å)", "S2": "1 Er at 2.72 Å, 2 Y at 2.74 Å and 3 Tl (2 at 3.20 and 1 at 3.22 Å)"}, "shortest_distances_of_other_pairs_Å": {"Tl–Tl": 3.97, "Er–Er": 3.97, "Y–Y": 3.97, "Er–Y": 3.97}, "lowest_mixture_of_other_formulas": [{"formula": "TlErS2", "space_group": "R-3m", "share_of_atoms": 0.5, "formation_energy_eV_per_atom": -1.74, "structure_is_from": "the Materials Project"}, {"formula": "TlYS2", "space_group": "R-3m", "share_of_atoms": 0.5, "formation_energy_eV_per_atom": -1.736, "structure_is_from": "the Materials Project"}], "energy_above_that_mixture_meV_per_atom": 0}, "notes_on_the_results": {"notes": ["Through its 6 S, Tl1 shares edges with 6 Tl, 4 Er and 2 Y, and corners with 6 Y. Through its 6 S, Tl2 shares edges with 6 Tl, 2 Er and 4 Y, and corners with 6 Er. Through its 6 S, Er shares edges with 6 Tl, 2 Er and 4 Y, and corners with 6 Tl. Through its 6 S, Y shares edges with 6 Tl, 4 Er and 2 Y, and corners with 6 Tl.", "The formation energy is relative to hcp Tl, hcp Er (taken without spin, though weak 5d moments would lower that metal by about 20 meV per atom in r²SCAN with 4f frozen), hcp Y (ferromagnetic in r²SCAN+rVV10, unlike the real metal; the moments lower that metal by about 40 meV per Y atom) and orthorhombic S₈.", "No moments survive from a start with parallel spins.", "The band gap is indirect, from the zone-boundary point k = (0, 0, 0.5) to the zone-boundary point k = (0.5, 0.5, −0.5). The least direct gap lies at the zone-boundary point k = (0, 0, 0.5). Here k is in the reciprocal axes of the conventional cell.", "In VASP's r²SCAN, the gap with spin–orbit coupling is 1.55 eV, against 1.68 eV without it. Its band edges weren't searched for again with spin–orbit coupling, so its gap with that may be too wide."], "on_the_method": {"known_error": "On compounds with a large volume per atom in our tests, it missed measured formation enthalpies by 0.06 eV per atom and volumes by 1.7% on average. Its competing phases and elements may have used any of our builds. Put on one zero, their energies agreed within 0.13 meV per atom in nine of ten, but about one magnetic run in fifty ended in another state."}}, "run_times": {"relaxation_and_ground_state": ["The learned potential PET-OMat, first guess at the structure, which DFT may not use (8 atoms): 5 s on 4 vCPUs (AMD EPYC).", "Our DFT code, r²SCAN+rVV10 single point (8 atoms, 50 k-points, spin-polarised): 7 s on 4 vCPUs (AMD EPYC).", "Our DFT code, r²SCAN+rVV10 relaxation (8 atoms, 50 k-points, 5 steps): 17 s on 4 vCPUs (Intel Xeon).", "Our DFT code, r²SCAN+rVV10 relaxation (8 atoms, 200 k-points, 5 steps): 16 s on 16 vCPUs (Intel Xeon).", "Our DFT code, r²SCAN+rVV10 single point with band energies (8 atoms, 50 k-points, bands at 116 k-points): 6 s on 16 vCPUs (Intel Xeon).", "Our DFT code, r²SCAN+rVV10 single point with band energies (8 atoms, 50 k-points, bands at 21 k-points): 9 s on 4 vCPUs (Intel Xeon)."]}}